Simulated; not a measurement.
{"layers_of": "NO", "formula": "NO", "series": "Only the coverage changes.", "face": "C54-TiSi₂(131)", "about": "Part of a network of reactions for the thermal atomic layer deposition of TiSi2 on itself. The slab was cut from the crystal at rev-vdW-DF2's lattice (a = 4.805, b = 8.267, c = 8.541 Å), and is 7.5 Å thick, with its lowest 50% of atoms held and Si and Ti outermost. In rev-vdW-DF2 its surface energy is 10% above that of the lowest face that was tried, (111), at chemical potentials midway between those of the film's equilibria with its two neighbouring solids. In rev-vdW-DF2's tests of this slab with Cl, CO and an adatom, a finer k-mesh than the energies' moved an energy of adsorption by up to 0.01 eV (0.8%), a wider cell (where the site was the same) by 0.008 eV (0.5%), and more held layers by 0.01 eV (0.7%), where the percentages are of those energies' mean size. By rev-vdW-DF2's static energies this ending would take up more Si even at the film's Si-poor limit, so a lone fragment here binds to a face that would probably be partly covered. The film is taken to be this form of the crystal, though it may grow in another, or be amorphous.", "method": "Plane-wave PAW DFT in our DFT code. rev-vdW-DF2 made the structures and vibrations, from starts that learned potentials proposed, and r²SCAN+rVV10, optB88-vdW and RPBE are single points on those structures. optB88-vdW is close kin to rev-vdW-DF2, so their agreement shows little. RPBE has no dispersion, so it binds large fragments too weakly, to the slab and to each other. A star marks what is adsorbed. Energies are electronic, with no zero-point energy unless they say so. PET-MAD ran with D3 dispersion. The slab is Ti24Si48, with its lowest 36 atoms held, in a cell of 1.11 nm² by 25 Å, with a dipole correction. Its k-mesh is 2×2 shifted for structures and 3×3 shifted for energies, which are extrapolated from a Gaussian smearing of 0.2 eV. Each energy had a search for lower electronic states. rev-vdW-DF2's also tested for a magnet, and the other methods have spin only where it found one. Each layer is the lowest that was found with every copy whole and touching the slab, and with no atom of the slab over about 1.8 Å from its site. It has to repeat with the cell, so an order that doesn't fit is missed. Copies may not come within bonding distance, of about 1.25 single bonds, except by metal, Si or B atoms, or as bare P. Nothing here tests a layer against breaking up, or against a compound of the film.", "known_errors": ["Against 9 binding energies of H, O and small molecules on Ru, Rh and Ir, derived from measurements, the mean absolute error was 0.33 eV (29% of the mean size) in rev-vdW-DF2, 0.49 (43%) in r²SCAN+rVV10, 0.33 (29%) in optB88-vdW and 0.29 (25%) in RPBE. In rev-vdW-DF2, all of them were too strong. RPBE's error is mostly that of NH₃ and two alkanes, which it binds too weakly or not at all. In rev-vdW-DF2, 7 differences between them of over 0.2 eV (0.61 on average) were 25% off, and 100% had the right sign. So rev-vdW-DF2 missed our pass mark (0.2 eV and 25%, with differences under 50% off and 85% right in sign). Trends between faces are barely tested. No measured case had a halogen, a precursor or a large ligand, or was on Mo or a compound.", "Against the 7 densest layers seen in vacuum on Ru and Rh, the mean absolute error was 0.10 of a layer (17% of the mean size) in rev-vdW-DF2, 0.14 (23%) in r²SCAN+rVV10, 0.10 (17%) in optB88-vdW and 0.08 (14%) in RPBE. Ours end where one more molecule binds by under 30 kT, partly at assumed temperatures, and Cl's and Br's were 56% and 31% too dense in rev-vdW-DF2, though slow sticking may limit the measured ones. Against 2 measured falls of binding with coverage on Ru, the mean absolute error was 0.18 eV (41% of the mean size) in rev-vdW-DF2, 0.15 (34%) in r²SCAN+rVV10, 0.18 (40%) in optB88-vdW and 0.07 (16%) in RPBE. So rev-vdW-DF2 met our pass mark (20% in the layers, and 0.2 eV and 50% in the falls). No measured case was of a large ligand, or on Mo or a compound.", "For 42 random fragments and faces, a search twice as long from another seed differed by 0.010 eV a copy on average over 216 counts (4% of their mean change with coverage), and 0.24 at worst, where no atom of the slab had moved by over 0.8 Å. Where one had, it was 0.037 eV a copy on average over 69 counts (11% of their mean change with coverage), and 0.23 at worst.", "In 54 random cases with no spin in the narrower cells, VASP's r²SCAN+rVV10 gave the changes in a copy's mean energy with coverage within 0.011 eV of this program's on average (2.4% of their mean size), and 0.05 eV at worst."], "search": "At each count the learned potential PET-MAD began 80 to 144 relaxations, of ordered and random arrangements and of changes to the lowest. Another learned potential also ranked the lowest, with short anneals. DFT relaxed up to 4 of each count, and a lower one may exist.", "reaction": "NO(g) → NO*", "how_to_read": "A further copy's energy is the mean for those added since the row before. Structures have z from the clean slab's highest atom. Only the last listed copy vibrates, with everything else still, and it needn't be a typical one.", "clean_face_in_rev-vdW-DF2": {"sides_Å": [[11.3, 0.0], [-0.33, 9.78]], "repeats_of_its_smallest_cell": 3, "work_function_eV": 4.38, "highest_atoms_Å": "Si 7.23 2.15 -2.34; Si 3.25 8.67 -2.34; Si 10.89 5.41 -2.34; Ti 9.73 1.04 -2.31; Ti 5.75 7.56 -2.31; Ti 2.09 4.30 -2.31; Si 4.61 3.26 -2.24; Si 0.95 0.00 -2.24; Si 8.27 6.52 -2.24; Si 8.34 4.55 -0.61; Si 4.68 1.29 -0.61; Si 0.70 7.81 -0.61; Ti 10.79 3.55 -0.62; Ti 7.13 0.28 -0.62; Ti 3.15 6.81 -0.62; Si 1.98 2.47 -0.55; Si 9.29 8.99 -0.55; Si 5.63 5.73 -0.55; Si 11.26 1.05 -0.03; Si 7.28 7.57 -0.03; Si 3.62 4.31 -0.03; Ti 6.21 3.27 -0.07; Ti 2.55 0.00 -0.07; Ti 9.87 6.53 -0.07; Si 8.75 2.11 0.00; Si 4.76 8.63 0.00; Si 1.10 5.37 0.00"}, "layers": [{"copies": 1, "per_nm²": 0.9, "each_further_copy_eV": {"rev-vdW-DF2": -3.75, "r²SCAN+rVV10": -3.8, "optB88-vdW": -3.78, "RPBE": -2.93, "range": "0.87 eV, 24% of their mean size (0.05 eV without RPBE)", "signs": "agree"}, "in_rev-vdW-DF2": {"copies_by_their_bonds": {"N to 1 Si and 2 Ti; O to 1 Ti": 1}, "bonds_to_the_slab_Å": {"N–Si": "1.79", "N–Ti": "1.99 to 2.18", "O–Ti": "1.89"}, "mean_bader_charge_e": -1.7, "work_function_eV": 4.75, "largest_move_of_a_slab_atom_Å": 0.22, "the_last_copy's_wavenumbers_cm-1": "202 309 419 476 501 916", "structure_Å": "N 7.52 1.63 0.89; O 6.82 2.51 1.72"}}, {"copies": 4, "per_nm²": 3.6, "each_further_copy_eV": {"rev-vdW-DF2": -3.22, "r²SCAN+rVV10": -3.28, "optB88-vdW": -3.24, "RPBE": -2.38, "range": "0.90 eV, 30% of their mean size (0.06 eV without RPBE)", "signs": "agree"}, "mean_of_all_copies_eV": {"rev-vdW-DF2": -3.35, "r²SCAN+rVV10": -3.41, "optB88-vdW": -3.37, "RPBE": -2.52}, "in_rev-vdW-DF2": {"copies_by_their_bonds": {"N to 1 Si and 2 Ti; O to 1 Ti": 3, "N to 1 Si and 1 Ti; O to 1 Si and 1 Ti": 1}, "bonds_to_the_slab_Å": {"N–Si": "1.75 to 1.81", "N–Ti": "1.95 to 2.20", "O–Si": "1.75", "O–Ti": "1.89 to 2.15"}, "to_the_nearest_other_copy_Å": "2.81 to 4.42", "mean_bader_charge_e": -1.72, "work_function_eV": 5.72, "largest_move_of_a_slab_atom_Å": 0.33, "the_last_copy_is_bonded": "N to 1 Si and 1 Ti; O to 1 Si and 1 Ti", "the_last_copy's_wavenumbers_cm-1": "279 318 415 501 577 746", "structure_Å": "N 3.54 8.12 0.90; O 2.83 9.02 1.71; N 7.27 1.54 0.89; O 6.53 2.35 1.74; N 11.21 5.05 0.93; O 10.45 5.86 1.77; N 11.19 2.14 1.07; O 9.83 2.63 1.27"}}, {"copies": 5, "per_nm²": 4.5, "each_further_copy_eV": {"rev-vdW-DF2": -2.06, "r²SCAN+rVV10": -2.09, "optB88-vdW": -2.05, "RPBE": -1.18, "range": "0.91 eV, 49% of their mean size (0.04 eV without RPBE)", "signs": "agree"}, "mean_of_all_copies_eV": {"rev-vdW-DF2": -3.09, "r²SCAN+rVV10": -3.15, "optB88-vdW": -3.11, "RPBE": -2.25}, "in_rev-vdW-DF2": {"copies_by_their_bonds": {"N to 1 Si and 2 Ti; O to 1 Ti": 2, "N to 1 Si and 1 Ti; O to 1 Si and 1 Ti": 2, "N to 2 Si and 1 Ti; O to 1 Ti": 1}, "bonds_to_the_slab_Å": {"N–Si": "1.75 to 1.82", "N–Ti": "1.97 to 2.17", "O–Si": "1.75 to 1.76", "O–Ti": "1.89 to 2.14"}, "to_the_nearest_other_copy_Å": "2.87 to 3.22", "mean_bader_charge_e": -1.8, "work_function_eV": 5.89, "largest_move_of_a_slab_atom_Å": 0.31, "the_last_copy_is_bonded": "N to 1 Si and 1 Ti; O to 1 Si and 1 Ti", "the_last_copy's_wavenumbers_cm-1": "283 320 424 492 565 768", "structure_Å": "N 11.18 5.06 0.96; O 10.41 5.91 1.77; N 6.45 8.60 0.93; O 7.06 9.78 1.40; N 4.97 2.08 1.01; O 4.48 3.52 1.21; N 3.40 8.19 0.91; O 2.60 9.02 1.70; N 11.02 2.13 1.09; O 9.67 2.63 1.23"}}, {"copies": 6, "per_nm²": 5.4, "each_further_copy_eV": {"rev-vdW-DF2": -2.43, "r²SCAN+rVV10": -2.37, "optB88-vdW": -2.42, "RPBE": -1.64, "range": "0.79 eV, 36% of their mean size (0.06 eV without RPBE)", "signs": "agree"}, "mean_of_all_copies_eV": {"rev-vdW-DF2": -2.98, "r²SCAN+rVV10": -3.02, "optB88-vdW": -2.99, "RPBE": -2.15}, "in_rev-vdW-DF2": {"copies_by_their_bonds": {"N to 2 Si and 1 Ti; O to 1 Ti": 6}, "bonds_to_the_slab_Å": {"N–Si": "1.81 to 1.95", "N–Ti": "2.08 to 2.14", "O–Ti": "1.89 to 1.96"}, "to_the_nearest_other_copy_Å": "3.19", "mean_bader_charge_e": -1.83, "work_function_eV": 6.0, "largest_move_of_a_slab_atom_Å": 0.3, "the_last_copy's_wavenumbers_cm-1": "219 314 436 472 649 915", "structure_Å": "N 2.55 5.40 0.92; O 3.17 6.54 1.43; N 4.28 2.72 0.79; O 5.37 2.92 1.68; N 0.30 9.24 0.79; O 1.39 9.44 1.68; N 6.21 8.66 0.92; O 6.83 9.81 1.43; N 7.94 5.98 0.79; O 9.03 6.18 1.68; N 9.87 11.92 0.93; O 10.49 13.07 1.43"}}, {"copies": 8, "per_nm²": 7.2, "mean_of_all_copies_eV": {"rev-vdW-DF2": -2.75, "r²SCAN+rVV10": -2.79, "optB88-vdW": -2.8, "RPBE": -1.9}, "in_rev-vdW-DF2": {"copies_by_their_bonds": {"N to 2 Si and 1 Ti; O to 1 Ti": 3, "N to 1 Si and 2 Ti; O to 1 Ti": 3, "N to 2 Si and 1 Ti; O to 1 Si": 1, "N to 1 Si and 1 Ti; O to 1 Ti": 1}, "bonds_to_the_slab_Å": {"N–Si": "1.73 to 1.98", "N–Ti": "1.85 to 2.23", "O–Si": "1.70", "O–Ti": "1.86 to 1.98"}, "to_the_nearest_other_copy_Å": "2.43 to 2.81", "mean_bader_charge_e": -1.78, "work_function_eV": 6.36, "largest_move_of_a_slab_atom_Å": 1.52, "the_last_copy_is_bonded": "N to 2 Si and 1 Ti; O to 1 Ti", "the_last_copy's_wavenumbers_cm-1": "237 392 450 474 726 1030", "structure_Å": "N 1.19 1.51 0.46; O 1.89 1.14 1.66; N 10.36 8.09 0.43; O 10.51 9.27 1.30; N 7.13 1.37 0.89; O 6.76 2.19 1.85; N 3.59 7.98 0.87; O 2.97 8.72 1.85; N 4.73 4.84 0.37; O 5.39 4.46 1.61; N 7.75 6.85 1.93; O 8.77 7.48 2.66; N 11.27 5.28 0.92; O 11.12 5.63 2.26; N 9.88 2.13 0.96; O 10.35 3.18 1.71"}}, {"copies": 9, "per_nm²": 8.1, "mean_of_all_copies_eV": {"rev-vdW-DF2": -2.62, "r²SCAN+rVV10": -2.68, "optB88-vdW": -2.66, "RPBE": -1.78}, "in_rev-vdW-DF2": {"copies_by_their_bonds": {"N to 2 Si and 1 Ti; O to 1 Ti": 3, "N to 1 Si and 2 Ti; O to 1 Ti": 3, "N to 2 Si and 1 Ti; O to 1 Si": 2, "N to 1 Si and 1 Ti; O to 1 Ti": 1}, "bonds_to_the_slab_Å": {"N–Si": "1.72 to 2.22", "N–Ti": "1.83 to 2.20", "O–Si": "1.69 to 1.71", "O–Ti": "1.87 to 2.03"}, "to_the_nearest_other_copy_Å": "2.42 to 2.82", "mean_bader_charge_e": -1.76, "work_function_eV": 6.43, "largest_move_of_a_slab_atom_Å": 1.56, "the_last_copy_is_bonded": "N to 2 Si and 1 Ti; O to 1 Si", "the_last_copy's_wavenumbers_cm-1": "232 287 367 570 627 940", "structure_Å": "N 1.09 1.51 0.47; O 1.86 1.23 1.64; N 10.33 8.12 0.48; O 10.44 9.29 1.37; N 7.07 1.23 0.95; O 6.87 2.06 1.91; N 3.68 8.14 0.93; O 2.99 8.83 1.92; N 4.98 4.83 0.52; O 5.61 4.34 1.70; N 7.56 6.93 1.86; O 8.56 7.60 2.60; N 11.04 5.33 0.89; O 10.92 5.63 2.24; N 9.79 2.13 0.98; O 10.26 3.19 1.71; N 2.41 5.48 0.70; O 2.57 4.38 1.60"}}, {"copies": 10, "per_nm²": 9.0, "mean_of_all_copies_eV": {"rev-vdW-DF2": -2.46, "r²SCAN+rVV10": -2.5, "optB88-vdW": -2.47, "RPBE": -1.59}, "in_rev-vdW-DF2": {"copies_by_their_bonds": {"N to 2 Si and 1 Ti; O to 1 Ti": 5, "N to 2 Si and 2 Ti; O to 1 Ti": 3, "N to 2 Si": 1, "N to 1 Si and 1 Ti": 1}, "bonds_to_the_slab_Å": {"N–Si": "1.76 to 2.20", "N–Ti": "1.87 to 2.30", "O–Ti": "1.88 to 2.02"}, "to_the_nearest_other_copy_Å": "2.55 to 2.86", "mean_bader_charge_e": -1.71, "work_function_eV": 6.5, "largest_move_of_a_slab_atom_Å": 0.57, "the_last_copy_is_bonded": "N to 2 Si and 1 Ti; O to 1 Ti", "the_last_copy's_wavenumbers_cm-1": "277 303 424 487 708 980", "structure_Å": "N 2.42 4.50 1.41; O 2.52 4.60 2.63; N 3.49 7.18 1.38; O 3.69 7.24 2.55; N 0.94 6.72 0.37; O 0.25 6.82 1.65; N 4.59 2.84 0.46; O 5.31 2.89 1.67; N 0.55 9.29 0.50; O 1.28 9.43 1.69; N 6.43 8.31 1.01; O 6.93 9.48 1.57; N 4.89 0.22 0.36; O 4.21 0.36 1.62; N 8.19 6.03 0.45; O 8.89 6.16 1.66; N 8.59 3.51 0.35; O 7.94 3.63 1.65; N 10.10 11.61 1.06; O 10.61 12.79 1.53"}}, {"copies": 12, "per_nm²": 10.9, "each_further_copy_eV": {"rev-vdW-DF2": -1.19, "r²SCAN+rVV10": -1.02, "optB88-vdW": -1.13, "RPBE": -0.61, "range": "0.58 eV, 59% of their mean size (0.17 eV without RPBE)", "signs": "agree"}, "mean_of_all_copies_eV": {"rev-vdW-DF2": -2.25, "r²SCAN+rVV10": -2.26, "optB88-vdW": -2.25, "RPBE": -1.42}, "in_rev-vdW-DF2": {"copies_by_their_bonds": {"N to 2 Si": 3, "N to 1 Si and 1 Ti": 3, "N to 2 Si and 2 Ti; O to 1 Ti": 3, "N to 2 Si and 1 Ti; O to 1 Ti": 3}, "bonds_to_the_slab_Å": {"N–Si": "1.77 to 2.19", "N–Ti": "1.88 to 2.28", "O–Ti": "1.89 to 1.91"}, "to_the_nearest_other_copy_Å": "2.64 to 2.69", "mean_bader_charge_e": -1.42, "work_function_eV": 6.76, "largest_move_of_a_slab_atom_Å": 0.47, "the_last_copy_is_bonded": "N to 1 Si and 1 Ti", "the_last_copy's_wavenumbers_cm-1": "117 148 397 427 517 1630", "structure_Å": "N 2.51 4.55 1.37; O 2.61 4.68 2.60; N 3.35 7.20 1.34; O 3.45 7.23 2.51; N 10.99 3.94 1.34; O 11.09 3.97 2.51; N 0.88 6.66 0.36; O 0.20 6.83 1.61; N 4.51 2.76 0.47; O 5.24 2.85 1.66; N 0.53 9.28 0.47; O 1.26 9.38 1.66; N 6.17 7.81 1.37; O 6.27 7.93 2.60; N 4.86 0.14 0.36; O 4.19 0.30 1.61; N 8.17 6.02 0.47; O 8.90 6.12 1.66; N 8.52 3.40 0.36; O 7.84 3.56 1.61; N 9.83 11.07 1.37; O 9.93 11.19 2.60; N 7.34 0.67 1.34; O 7.44 0.71 2.51"}}], "denser_layers": "With 15 copies DFT's relaxations left no such layer: a copy rose out of contact with the slab (2 starts); a copy broke up (1 start); one of the slab's atoms left its site (1 start). So the last row is where the search ended, and a real layer may saturate before or after it.", "unevenness": "In rev-vdW-DF2 these counts lie above patches of a thinner and a denser layer: 5 (0.19 eV a cell). Either the copies gather into islands, or the denser layer rebuilds the face, or the cell or the search missed a lower arrangement.", "lower_structures": ["In rev-vdW-DF2, with 8 in the cell, a start in which a copy broke up ended 1.90 eV a cell lower, so that layer is at best metastable.", "In rev-vdW-DF2, with 9 in the cell, a start in which a copy broke up ended 5.68 eV a cell lower, so that layer is at best metastable.", "In rev-vdW-DF2, with 10 in the cell, a start in which a copy broke up ended 6.99 eV a cell lower, so that layer is at best metastable."], "whether_the_methods_agree_on_further_copies": {"margin_eV": 0.05, "on_each_member's_sign": {"agree": 5, "disagree": 0}, "on_each_pair's_order": {"agree": 10, "disagree": 0}}, "doubts": ["Some of these results are doubtful; see the notes after them."], "notes_on_the_results": {"doubts": ["With 8, 9 in the cell, atoms of the slab move by up to 1.6 Å, which the listed structures don't show. So those energies include a lifting of atoms or a rebuilding of the face, which wasn't searched for itself. They can lie several eV a cell above the lowest, so no further copy's energy is listed between such a row and the next."]}, "run_times": ["a search for a fragment's layers with the learned potential PET-MAD (108 atoms): 5,642 s on 16 vCPUs (Intel Xeon).", "anneals by molecular dynamics, and relaxations with a learned potential, and not DFT, 9 runs (74 to 102 atoms): 83 to 97 s each on one shared H100.", "relaxations with a learned potential, and not DFT, 9 runs (74 to 102 atoms): 1 to 5 s each on one shared H100.", "rev-vdW-DF2 relaxation of a slab in our DFT code, 33 runs (72 to 102 atoms): 31 to 467 s each on 16 vCPUs (AMD EPYC, Intel Xeon).", "rev-vdW-DF2 single point on a slab in our DFT code, with a search for lower electronic states, 10 runs (72 to 96 atoms): 14 to 582 s each on 16 vCPUs (AMD EPYC, Intel Xeon).", "r²SCAN+rVV10 single point on a slab in our DFT code, with a search for lower electronic states, 9 runs (72 to 96 atoms): 99 to 438 s each on 16 vCPUs (AMD EPYC, Intel Xeon).", "optB88-vdW single point on a slab in our DFT code, with a search for lower electronic states, 9 runs (72 to 96 atoms): 31 to 127 s each on 16 vCPUs (AMD EPYC, Intel Xeon).", "RPBE single point on a slab in our DFT code, with a search for lower electronic states, 9 runs (72 to 96 atoms): 40 to 86 s each on 16 vCPUs (AMD EPYC, Intel Xeon).", "rev-vdW-DF2 force constants of an adsorbate by finite differences in our DFT code, 8 runs (74 to 96 atoms): 122 to 260 s each on 16 vCPUs (AMD EPYC, Intel Xeon)."]}